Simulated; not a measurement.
{"material": "amorphous SiO₂/largely crystalline HfO₂ with an oxide layer of 75% Sn and 25% Li", "family": "dipole layers between amorphous silica and largely crystalline hafnia", "design": {"dopant": "Sn", "codopant": "Li", "share": 25}, "added_cations_1e14_per_cm2": {"Li": 1.81, "Sn": 5.44}, "method": "Learned potentials made this structure. NEP89 quenched the two films, and PET-MAD relaxed them, and then, with every mass set to 25 u, melted the middle of the stack at 5000 K, held it at 3200 K for 4.5 ps, cooled it to 1400 K in 9 ps and then to 100 K, and relaxed it. r²SCAN at 500 eV (PAW, Γ point, dipole correction) then relaxed it for up to 12 steps, towards 0.12 eV/Å. Atoms tagged 0 stayed where the potentials put them, and those tagged 2 moved as one body. The undoped stacks' and crystalline oxides' values were calculated beforehand in the DFT code, with the same PAW files. A threshold shift is the vacuum step of a blank, which is the same stack with a layer of HfO₂, less this stack's.", "check_against_measurements": "This method missed its check: for six elements, differences between mean shifts were 0.32 V off, where 0.25 was allowed and predicting no change gives 0.44. That supports a large change's direction, and not its size. The other quantities are unchecked. No measured shift was compared for Li. No measured shift was compared for Sn.", "limits": "There is no silicon channel, gate metal or fixed charge, and the layer was put at the interface by hand. The potentials have no explicit long-range electrostatics. PET-MAD's energies favour large dipoles more than r²SCAN's do, so it probably exaggerates differences between layers. The slab's free faces can set its gap. The melt's height is fixed by an assumed volume for each oxide, which the added thickness mostly repeats.", "note": "This is one small glass. Its step scatters from glass to glass by 0.6 to 1.2 V, depending on the layer, so only the mean of many is a prediction. A state's shares are as the DFT code divides it among the atoms, and another division would give other shares.", "zero_of_the_shifts": "The blank only adds HfO₂ to HfO₂, which should shift nothing, yet its vacuum step lies 0.26 ± 0.05 V from that of the stack with no layer, for an unknown cause. So the zero of these shifts is unsure by about that much, and those from the blank were mostly more negative than the measured ones.", "threshold_shift_of_all_cells_V": {"mean": -0.307, "standard_error": 0.076, "cells": 122, "mean_from_the_stack_with_no_layer": -0.059}, "r2SCAN": {"vacuum_step_hafnia_less_silica_eV": -1.144, "slab_gap_eV": 1.169, "highest_filled_state_shares": {"Si": 0.0, "O": 0.95, "Hf": 0.03, "Sn": 0.01, "Li": 0.0}, "lowest_empty_state_shares": {"Si": 0.02, "O": 0.51, "Hf": 0.02, "Sn": 0.45, "Li": 0.0}, "threshold_shift_V": 0.523, "largest_force_left_eV_per_angstrom": 0.774, "dopants": {"Li": {"effective_coordination_number": 2.98, "oxygen_bond_angstrom": 1.941, "share_of_its_oxygens_on_Si": 0.33, "share_of_its_oxygens_on_Hf": 0.67}, "Sn": {"effective_coordination_number": 4.79, "oxygen_bond_angstrom": 2.029, "share_of_its_oxygens_on_Si": 0.46, "share_of_its_oxygens_on_Hf": 0.5}}, "Si_O_Si_bridges": 42, "oxygens_on_one_Si": 12, "O_O_bonds": 0}, "structure_from_the_learned_potentials": {"cell_angstrom": [10.5, 10.5, 29.0], "elements": "Si O O Si Si O O O O Si O O O Si O Si O Si O O O O Si O Si Si Si Si O O Si O O O Si Si Si Si O O O O Si O O O Si O O O O O O O O Si O O O O O O O O O Si O Si O Si O Si O O O Hf O O Hf O Hf Hf Hf O O Hf Hf O Hf O O O Hf O Hf O O O O O Hf Hf O O Hf O Hf O O O O O O Hf Hf O O Hf O O O O O Hf O Hf O O O Hf O Hf O O O Hf Hf O O Hf O O O O O O Sn O O O Sn O Sn Li O O O O Sn O Li O Sn O Sn", "tags": "011110101110101011011100011100110011010010000101001111111101111000100001212211212121211222211211112122212211112111122122121122222212211212112121111111111111111111111", "positions_angstrom": [[6.169, 8.598, 8.524], [0.026, 10.289, 12.022], [9.819, 3.069, 9.913], [9.29, 10.013, 11.032], [8.843, 6.183, 14.95], [3.147, 6.063, 6.765], [4.606, 3.584, 11.311], [7.966, 6.501, 6.021], [5.512, 7.955, 9.86], [6.925, 10.43, 13.048], [1.274, 0.744, 14.067], [3.481, 0.656, 8.184], [10.37, 6.141, 14.404], [1.668, 5.991, 7.455], [3.881, 7.413, 11.762], [1.436, 3.488, 6.156], [4.402, 5.542, 9.755], [0.812, 9.884, 13.385], [7.749, 8.847, 8.715], [1.688, 3.025, 14.809], [5.177, 1.001, 10.205], [2.122, 8.881, 13.228], [9.06, 3.06, 6.501], [9.16, 4.525, 7.146], [2.323, 1.757, 8.372], [9.798, 4.164, 11.107], [7.618, 5.936, 11.936], [1.33, 6.082, 10.366], [2.502, 4.258, 5.142], [5.231, 5.897, 5.365], [8.702, 7.758, 9.502], [7.873, 6.158, 13.545], [0.892, 1.212, 8.894], [1.892, 6.64, 8.935], [4.934, 6.736, 10.739], [2.61, 1.739, 13.966], [6.396, 6.218, 6.508], [8.921, 9.269, 15.191], [6.425, 4.864, 7.446], [9.197, 1.808, 7.535], [3.5, 1.052, 15.242], [5.918, 7.503, 7.364], [6.14, 3.351, 6.869], [2.119, 2.193, 6.82], [5.834, 2.175, 7.938], [3.042, 3.008, 9.209], [3.899, 4.96, 5.792], [1.337, 7.257, 11.451], [10.445, 3.09, 5.561], [4.702, 3.563, 6.12], [8.448, 7.711, 15.52], [3.906, 3.028, 13.929], [10.341, 5.501, 10.344], [0.16, 3.864, 12.444], [5.99, 6.092, 11.845], [3.595, 4.166, 10.24], [8.254, 4.508, 11.522], [9.055, 0.665, 9.925], [7.493, 2.953, 5.986], [3.05, 1.24, 12.448], [8.046, 6.984, 10.772], [9.795, 8.703, 10.196], [10.258, 9.096, 14.313], [9.209, 6.753, 8.352], [0.376, 6.528, 6.534], [5.028, 0.92, 8.603], [7.857, 9.82, 11.815], [9.854, 1.72, 9.017], [5.696, 10.062, 8.103], [9.309, 6.097, 6.904], [1.32, 4.409, 7.515], [2.483, 7.423, 12.593], [7.375, 10.161, 22.04], [2.602, 5.19, 16.17], [2.122, 2.426, 23.805], [5.626, 3.797, 22.33], [7.549, 3.57, 18.09], [3.988, 8.256, 18.249], [3.877, 6.381, 23.433], [2.167, 8.745, 20.148], [2.125, 3.796, 22.332], [5.659, 10.012, 18.453], [9.124, 9.047, 22.333], [9.004, 1.009, 19.672], [5.628, 5.235, 23.856], [7.259, 2.214, 19.664], [0.42, 7.323, 19.739], [7.374, 7.635, 21.848], [0.377, 6.382, 23.433], [0.372, 7.634, 21.848], [9.125, 7.677, 23.806], [5.596, 0.977, 20.035], [2.159, 9.848, 18.366], [5.627, 10.486, 23.855], [1.989, 4.69, 18.504], [3.873, 0.473, 18.211], [7.554, 6.16, 18.169], [2.142, 0.965, 19.996], [2.122, 7.676, 23.808], [2.675, 9.006, 16.378], [2.124, 9.046, 22.334], [7.377, 6.382, 23.432], [3.87, 7.634, 21.849], [0.541, 0.604, 18.195], [0.375, 1.133, 23.43], [0.375, 10.16, 22.042], [0.366, 2.051, 19.67], [2.099, 6.17, 20.026], [3.84, 5.63, 18.351], [5.756, 6.22, 19.908], [0.371, 2.384, 21.846], [5.636, 8.748, 20.209], [0.283, 3.442, 18.218], [9.196, 4.865, 18.381], [3.652, 7.029, 16.515], [9.125, 10.485, 23.856], [3.869, 2.384, 21.847], [5.876, 5.026, 18.13], [0.377, 4.911, 22.043], [2.126, 10.484, 23.857], [2.126, 3.51, 20.189], [5.622, 2.427, 23.801], [9.196, 6.222, 19.981], [3.944, 7.142, 19.856], [2.128, 5.234, 23.858], [3.876, 1.133, 23.431], [9.122, 2.427, 23.802], [3.876, 4.91, 22.042], [5.623, 7.677, 23.804], [9.126, 3.798, 22.33], [8.685, 5.069, 16.087], [7.376, 1.134, 23.429], [3.874, 10.16, 22.043], [9.095, 10.167, 16.484], [3.126, 3.015, 17.864], [5.625, 9.048, 22.332], [3.82, 2.018, 19.634], [7.371, 2.386, 21.846], [5.545, 3.532, 19.912], [7.457, 7.43, 19.772], [9.126, 5.236, 23.856], [9.21, 8.77, 20.231], [7.376, 4.913, 22.04], [7.487, 8.877, 18.342], [5.385, 9.927, 13.31], [5.472, 3.568, 16.601], [9.318, 9.926, 18.42], [5.653, 9.55, 16.457], [4.231, 7.705, 14.694], [5.51, 6.382, 16.611], [4.882, 1.788, 12.003], [7.793, 10.08, 14.354], [7.254, 2.367, 16.256], [6.821, 7.819, 16.671], [0.392, 8.598, 18.205], [6.687, 1.531, 12.764], [2.502, 6.078, 13.497], [6.915, 1.089, 17.937], [1.149, 4.744, 13.975], [9.07, 3.536, 20.18], [5.363, 6.664, 13.686], [0.434, 5.96, 18.108], [4.233, 9.673, 15.1], [2.249, 4.836, 10.852], [3.622, 3.353, 15.924]]}, "structure_after_r2SCAN": {"cell_angstrom": [10.5, 10.5, 29.0], "elements": "Si O O Si Si O O O O Si O O O Si O Si O Si O O O O Si O Si Si Si Si O O Si O O O Si Si Si Si O O O O Si O O O Si O O O O O O O O Si O O O O O O O O O Si O Si O Si O Si O O O Hf O O Hf O Hf Hf Hf O O Hf Hf O Hf O O O Hf O Hf O O O O O Hf Hf O O Hf O Hf O O O O O O Hf Hf O O Hf O O O O O Hf O Hf O O O Hf O Hf O O O Hf Hf O O Hf O O O O O O Sn O O O Sn O Sn Li O O O O Sn O Li O Sn O Sn", "tags": "011110101110101011011100011100110011010010000101001111111101111000100001212211212121211222211211112122212211112111122122121122222212211212112121111111111111111111111", "positions_angstrom": [[6.169, 8.598, 8.524], [0.169, 10.319, 11.878], [9.833, 3.145, 9.726], [9.388, 9.993, 10.951], [8.803, 5.867, 14.597], [3.147, 6.063, 6.765], [4.579, 3.595, 11.339], [7.966, 6.501, 6.021], [5.495, 7.925, 9.822], [7.097, 10.354, 12.953], [1.168, 0.594, 14.073], [3.481, 0.656, 8.184], [10.371, 5.66, 14.36], [1.668, 5.991, 7.455], [3.895, 7.349, 11.667], [1.436, 3.488, 6.156], [4.316, 5.487, 9.659], [0.866, 9.762, 13.222], [7.749, 8.847, 8.715], [2.167, 3.07, 14.38], [5.199, 1.049, 10.232], [2.293, 8.936, 13.125], [9.06, 3.06, 6.501], [9.16, 4.525, 7.146], [2.323, 1.757, 8.372], [9.749, 4.135, 10.962], [7.586, 5.864, 11.685], [1.338, 6.108, 10.366], [2.502, 4.258, 5.142], [5.231, 5.897, 5.365], [8.732, 7.792, 9.447], [7.89, 6.133, 13.257], [0.892, 1.212, 8.894], [1.892, 6.64, 8.935], [4.898, 6.672, 10.613], [2.506, 1.471, 13.915], [6.396, 6.218, 6.508], [9.107, 8.925, 14.931], [6.425, 4.864, 7.446], [9.197, 1.808, 7.535], [3.585, 1.019, 15.075], [5.918, 7.503, 7.364], [6.14, 3.351, 6.869], [2.119, 2.193, 6.82], [5.834, 2.175, 7.938], [2.976, 3.015, 9.229], [3.899, 4.96, 5.792], [1.348, 7.263, 11.477], [10.445, 3.09, 5.561], [4.702, 3.563, 6.12], [8.632, 7.366, 15.319], [5.03, 3.088, 13.984], [10.348, 5.533, 10.397], [0.063, 3.652, 12.279], [5.976, 5.987, 11.647], [3.57, 4.124, 10.256], [8.185, 4.423, 11.298], [9.06, 0.71, 9.956], [7.493, 2.953, 5.986], [3.159, 1.366, 12.474], [8.063, 7.0, 10.677], [9.88, 8.706, 10.088], [10.334, 8.744, 13.903], [9.209, 6.753, 8.352], [0.376, 6.528, 6.534], [5.028, 0.92, 8.603], [7.983, 9.706, 11.724], [9.854, 1.72, 9.017], [5.696, 10.062, 8.103], [9.309, 6.097, 6.904], [1.32, 4.409, 7.515], [2.561, 7.431, 12.55], [7.848, 10.154, 21.81], [3.091, 5.132, 16.099], [2.594, 2.419, 23.576], [6.098, 3.79, 22.1], [8.077, 3.633, 17.884], [4.422, 8.276, 18.029], [4.35, 6.374, 23.203], [2.634, 8.722, 19.92], [2.598, 3.789, 22.103], [6.006, 9.916, 18.154], [9.597, 9.04, 22.103], [9.39, 1.007, 19.3], [6.101, 5.228, 23.627], [7.73, 2.224, 19.44], [0.888, 7.348, 19.543], [7.847, 7.628, 21.619], [0.85, 6.375, 23.203], [0.845, 7.627, 21.619], [9.598, 7.67, 23.576], [6.161, 0.966, 19.572], [2.577, 9.859, 18.163], [6.1, 10.478, 23.626], [2.437, 4.696, 18.259], [4.296, 0.486, 17.949], [8.107, 6.162, 17.983], [2.584, 0.926, 19.724], [2.595, 7.668, 23.578], [3.028, 8.969, 16.183], [2.597, 9.039, 22.104], [7.85, 6.375, 23.202], [4.343, 7.627, 21.62], [0.941, 0.612, 17.908], [0.848, 1.126, 23.201], [0.848, 10.153, 21.813], [0.831, 2.012, 19.437], [2.537, 6.158, 19.795], [4.316, 5.627, 18.222], [6.242, 6.272, 19.718], [0.844, 2.377, 21.617], [6.073, 8.762, 19.949], [0.708, 3.447, 18.054], [9.681, 4.875, 18.494], [4.077, 6.981, 16.329], [9.598, 10.478, 23.626], [4.342, 2.377, 21.617], [6.326, 5.108, 18.05], [0.85, 4.904, 21.813], [2.599, 10.477, 23.627], [2.63, 3.472, 19.926], [6.095, 2.42, 23.572], [9.65, 6.254, 19.942], [4.368, 7.15, 19.666], [2.601, 5.227, 23.628], [4.348, 1.126, 23.201], [9.595, 2.42, 23.572], [4.348, 4.903, 21.813], [6.096, 7.67, 23.574], [9.598, 3.791, 22.101], [8.261, 4.485, 15.301], [7.849, 1.126, 23.199], [4.347, 10.153, 21.813], [9.543, 9.83, 16.144], [3.474, 2.952, 17.59], [6.098, 9.041, 22.102], [4.257, 2.036, 19.364], [7.844, 2.379, 21.616], [6.026, 3.536, 19.668], [7.921, 7.502, 19.552], [9.599, 5.228, 23.626], [9.659, 8.797, 19.941], [7.849, 4.906, 21.811], [7.886, 8.937, 18.069], [5.486, 10.021, 13.149], [5.789, 3.597, 16.614], [9.766, 9.89, 18.094], [5.956, 9.467, 16.18], [4.52, 7.632, 14.468], [5.943, 6.378, 16.446], [5.071, 1.864, 12.13], [7.896, 9.739, 14.223], [7.528, 2.812, 16.096], [7.115, 7.842, 16.407], [0.864, 8.596, 17.98], [7.002, 1.47, 12.754], [2.499, 6.14, 13.533], [7.421, 1.238, 17.292], [1.267, 4.634, 13.491], [9.53, 3.476, 20.008], [5.595, 6.465, 13.526], [0.813, 5.948, 17.955], [4.47, 9.617, 14.902], [2.24, 4.853, 10.948], [4.007, 3.304, 15.673]]}, "run_times": ["melt and quench of 2 cells with the learned potential PET-MAD, 64 runs (165 atoms): 2,043 to 7,352 s each on 4 vCPUs (AMD EPYC, Intel Xeon).", "r²SCAN relaxation, 126 runs (165 atoms): 115 to 735 s each on 16 vCPUs (AMD EPYC, Intel Xeon).", "HSE06 single point, 3 runs (165 atoms): 440 to 572 s each on 16 vCPUs (AMD EPYC)."]}